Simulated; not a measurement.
{"formula": "Tl3Bi3ZrSe8", "space_group": "R-3m", "property": "Bader charges", "method": {"name": "r²SCAN+rVV10, with Bader's analysis of the density", "program": "our DFT code", "known_error": "In our tests on over 100 crystals, our DFT code's and VASP's mean charges of an element differed by 0.01 e in the median, and by about 0.3 e at most, in perchlorates, where our DFT code's match a calculation with all the electrons."}, "notes": ["Sites are numbered by element in the order of the structure's list, and are given only where an element's atoms differ by 0.05 e or more.", "A Bader charge is not an oxidation state: in a salt it's usually smaller, and in an alloy it also counts how the atoms share the space.", "Our own script averages the atoms' charges, and gives any maximum of the density on a bond between two like atoms of a non-metal or metalloid to those atoms.", "The values leave out spin–orbit coupling.", "The remaining notes are on the crystal's structure and ground state.", "The ground state's two gaps alone don't show whether spin–orbit coupling has inverted the bands.", "Without spin–orbit coupling, the gap in r²SCAN+rVV10 of a compound of Pb, Bi or Po can be far wider than the real one, as it is in PbTe and Bi₂Te₃.", "With spin–orbit coupling a gap in r²SCAN+rVV10 is usually too narrow, unless the bands are inverted, so it needn't be nearer the real one than the gap without."], "structure": {"cell": {"a": 8.294, "c": 22.918}, "sites": [["Tl", "9d", 0.5, 0, 0.5], ["Bi", "9e", 0.5, 0, 0], ["Zr", "3a", 0, 0, 0], ["Se", "6c", 0, 0, 0.2599], ["Se", "18h", 0.1561, 0.8439, 0.0686]], "relaxed_in": "r²SCAN+rVV10", "starting_structure": "a calculated one from the Alexandria database"}, "values": {"mean_charges_e": {"Tl": 0.58, "Bi": 1.17, "Zr": 2.05, "Se": -0.91}, "charges_of_unlike_sites_e": {"Se1": -0.84, "Se2": -0.94}, "mean_basin_volumes_Å3": {"Tl": 30.8, "Bi": 23.6, "Zr": 14.0, "Se": 33.3}}, "ground_state": {"method": "r²SCAN+rVV10", "program": "our DFT code", "energy_above_hull_meV_per_atom": 17, "magnetic_order": "none"}, "notes_on_the_results": {"notes": ["The basins leave out 2% of the cell, where the density is under 0.001 electrons per bohr³."]}, "run_times": {"this_property": ["Our DFT code, r²SCAN+rVV10 single point with Bader charges (15 atoms, 108 k-points): 1.7 min on 4 vCPUs (Intel Xeon)."]}}